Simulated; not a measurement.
{"formula": "Zr3Rh2PdIn2Al", "space_group": "Amm2", "property": "plasma frequency and Fermi velocity", "method": {"name": "r²SCAN", "program": "The DFT code and BoltzTraP2 26.3.1", "known_error": "In our tests on 28 metals, its plasma frequencies missed the measured ones by 13% in the median and were mostly too high, most of all in the magnets Fe and FeSn, at 1.7 and 2.6 times the measured."}, "notes": ["BoltzTraP2 interpolated the bands from 552 irreducible k-points. The sums over the Fermi surface are at 300 K, without spin–orbit coupling. The plasma frequency is Drude's, unscreened. All electrons are taken to have one mean free path λ, which isn't calculated. Correlations that make electrons heavier are left out."], "structure": {"cell": {"a": 3.416, "b": 13.106, "c": 7.436}, "sites": [["Zr", "2a", 0, 0, 0], ["Zr", "4d", 0, 0.1957, 0.378], ["Rh", "4e", 0.5, 0.1613, 0.0993], ["Pd", "2a", 0, 0, 0.566], ["In", "4e", 0.5, 0.1342, 0.7234], ["Al", "2b", 0.5, 0, 0.319]], "relaxed_in": "r²SCAN", "starting_structure": "a calculated one from the Open Quantum Materials Database"}, "values": {"plasma_frequency_eV": 2.8, "rms_fermi_velocity_1e5_m_per_s": 3.4, "resistivity_times_mean_free_path_1e-16_ohm_m2": 25.6, "lowest_plasma_frequency_eV": 1.5, "highest_plasma_frequency_eV": 4.34, "resistivity_times_mean_free_path_along_best_axis_1e-16_ohm_m2": 12.2, "resistivity_times_mean_free_path_along_worst_axis_1e-16_ohm_m2": 66.6}, "ground_state": {"method": "r²SCAN", "program": "dft", "energy_above_hull_meV_per_atom": 3, "magnetic_order": "none"}, "notes_on_the_results": {"notes": ["The plasma frequency is 4.34 eV along a, 1.54 along b and 1.50 along c, with a root mean square of 2.80. On their own k-mesh, these sums have 0.48 states per eV and atom at the Fermi level.", "The resistivity times λ is 12.2 × 10⁻¹⁶ Ω m² along a, 50.0 along c and 66.6 along b, with a harmonic mean of 25.6."]}, "run_times": {"this_property": ["r²SCAN single point with band energies (9 atoms, 288 k-points, bands at 84 k-points): 22 s on 4 vCPUs (AMD EPYC).", "r²SCAN single point with band energies, 4 runs (9 atoms, 288 k-points): from 15 s (bands at 215 k-points) to 24 s (bands at 320 k-points) on 16 vCPUs (AMD EPYC), summing to 84 s.", "BoltzTraP2, band interpolation and Boltzmann transport, 3 runs (9 atoms, 5 bands): from 4 s (84 irreducible k-points) to 5 s (552 irreducible k-points) on 4 vCPUs (AMD EPYC), summing to 13 s.", "Together these used 25 vCPU-minutes."]}}